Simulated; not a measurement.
{"property": "capture of carriers at a defect's level", "host": "α-quartz SiO₂", "formula": "SiO2", "space_group": "P3_221", "defect": "Al on a site of Si next to an interstitial Cu", "symbol": "Al_Si–Cu_i", "level": "(0/-1)", "method": "Every value is calculated by DFT, and not measured, in our plane-wave PAW DFT code. Each is under its method's name: the screened hybrid HSE06; DD-r²SCAN, which is r²SCAN with a share of 1/ε∞ = 0.417 of unscreened exact exchange; the middle-range hybrid HISS; or plain r²SCAN, whose gap is too narrow. The cell has 144 sites, on r²SCAN's lattice, with one mean-value k-point and smooth cutoffs centred on 510 eV (HSE06 and HISS) and 540 eV (DD-r²SCAN and r²SCAN). Each charge's start came from a search of many sites, shapes and spins in r²SCAN and HSE06, on an earlier build. HSE06 relaxed those starts. To find two states that a downhill path joins, one charge's structure is then given the other charge and relaxed. Each method relaxed both states at those spins, and followed each along the line through the minima, with closed shells kept unpolarised. Lower electronic states were searched for at both minima's structures, and not at the other points. The points take a looser SCF tolerance than the default, which moved a test's energy by under 0.2 meV. Where the carrier leaves its orbital on the defect, the difference of the two curves is extended as a straight line. Levels have Kumagai and Oba's correction (Phys. Rev. B 89, 195205), and count from that method's own band edges. The ions beyond the cell are added, as a second vibration that a point charge displaces, to the relaxation energies, Huang–Rhys factors, light, barriers and cross-sections. Cross-sections follow Alkauskas, Yan and Van de Walle (Phys. Rev. B 90, 075202), on each method's anharmonic curves. All take HSE06's electron–phonon coupling with the bands within 26 meV of the edge, uncorrected for the cell's charge, and a point charge's Sommerfeld factor at HSE06's harmonic mean mass. That analysis is by our own code. There is no spin–orbit coupling, dispersion term, vibrational entropy or narrowing of the gap by vibrations.", "lab_check": {"result": "This kind missed most of the marks that were set before it was compared with measurements. Only its levels passed. The figures are HSE06's, mostly for Si, Ge and GaN, and no gate oxide or silicon nitride was checked.", "levels": "Passed in HSE06 and DD-r²SCAN, and missed in the other two. 55 of 57 were found, and missed by 0.13 eV on average (10% of the gap), and by up to 0.67. DD-r²SCAN's missed by 0.13, HISS's by 0.18 and r²SCAN's by 0.28. Differences within a host missed by 0.14 eV, which is 90% of their mean size, though those over 0.2 eV had the right sign in 93% of pairs. The only three in oxides (Ga₂O₃ and ZnO) were all about 0.4 eV too shallow (34 to 71% of their depth). HSE06's gaps of GaN and AlN are 8% too narrow, and the other hybrids' 5 to 16% too wide. Oxides' gaps may be further off.", "relaxation_energies": "Missed. 20 were too large by 0.17 eV on average (53% of the measured mean), as an offset and not a factor, and the other hybrids' were larger still. In GaN about 0.07 eV of that comes from how the measured ones are defined. Changes within a host were good to 28%, and those over 0.1 eV had the right sign in 96% of pairs. Ten phonon energies were 37% too low, largely as they leave out the ions beyond the cell.", "light": "Missed. All 16 energies were too low, by 0.45 eV on average (17%; DD-r²SCAN's missed by 12% and HISS's by 11%) and by up to 1.3 in ZnO, though changes over 0.2 eV within a host all had the right sign. Ten widths in GaN were within 11% on average, but their order was unreliable.", "cross_sections": "Missed badly. 30 of 44 got a value. The 16 that release under three times their relaxation energy were off by a median factor of 10, and by up to 10⁵. The other 14 were off by a median factor of about 6,000, and by up to 10¹⁰ or more, nearly all too low, as were all 7 at attractive centres.", "barriers": "Missed. The cross-sections' own had a value for only 11, which missed by 0.02 eV on average, or as much as their size. Of the 16 classical barriers on the curves, 8 were under 0.1 eV, and the rest were 0.12 to 2.3 eV. So a high barrier or a small cross-section here doesn't show that the real capture is slow."}, "known_error": "A random sample, of 69 levels of 25 defects, was repeated in HSE06 in a cell about twice as large, at one k-point. In gaps over 2 eV the levels moved by 0.3% of the gap on average, the relaxation energies by 1.5% of their mean and the barriers by 5% of theirs. In narrower gaps those were 1.3%, 7% and 27%, the last mostly in a few cases. Cross-sections typically moved under twofold, but at worst by over 10⁵ (in Ge). By the later, fuller set of those repeats, about one in nine distances between the minima, and one in seven Huang–Rhys factors, moved by 10% or more. Searching 26 crossings in all coordinates changed their barriers by about 20% of their mean, and lowered 5 by over 0.1 eV. In a small cell, VASP's HSE06 repeated 172 sums of the two relaxation energies to 0.3% of their mean in the wider gaps, and to 0.5% in the narrower. In one more it ended in another electronic state, and was 55% higher. A barrier that rests on an extended curve is rough. Searching 61 defects again, with three times the random moves, found a lower state at 7 of their 183 stable charges (4%).", "definitions": "Q is the mass-weighted distance along the straight line from the higher charge's minimum (x = 0) to the lower's (x = 1). A charge's relaxation energy is its energy at the other's structure above its own minimum. Its phonon energy is from the cell's curvature along Q about that minimum, and its Huang–Rhys factor counts the phonons in its relaxation. A barrier on the curves is the least classical energy at which the two states meet, with the carrier at its band's edge. Tunnelling or a crossing off the line can make a real activation energy far lower, and a repulsive centre's field adds to it. Marcus's is (released − λ)²/4λ, for the mean relaxation energy λ, where the two are within twofold. A capture is inverted if it releases more than the final charge's relaxation energy. Light's energies are vertical ones, between the level and that band's edge. They're given where they lie in the gap and both charges keep the carrier on the defect, and don't show that it glows. A width is at half height, for a Gaussian. It takes one vibration along the line for all those in the cell, and so is narrower than they would give wherever soft and stiff ones both take part. A cross-section is for direct capture by many phonons alone, into one final structure, and is the coefficient over √(3kT/m), with the density-of-states mass. It leaves out capture through excited or hydrogen-like states, other vibrations, Auger capture and light, so a real one can be far larger. The carrier is taken to be in its band, though many oxides trap holes by themselves. A host's atom between the sites, with an empty site beside it, has sometimes just swung aside by about 1 Å, with its bonds whole. A small v is a vacancy.", "notes_with_values_in_HSE06_unless_they_name_another_method": ["Some of these results are doubtful; see the notes after them."], "band_gap_eV": {"HSE06": 7.82, "DD-r²SCAN": 10.58, "HISS": 8.97, "r²SCAN": 6.61}, "level_above_valence_band_eV": {"HSE06": 7.38, "DD-r²SCAN": 9.37, "HISS": 8.36, "r²SCAN": 6.33}, "distance_between_the_minima_u½Å": {"HSE06": 8.75, "DD-r²SCAN": 9.02, "HISS": 8.77, "r²SCAN": 7.78}, "longest_move_of_an_atom_Å": {"HSE06": 0.93, "DD-r²SCAN": 0.96, "HISS": 0.92, "r²SCAN": 0.78}, "part_of_each_relaxation_energy_from_ions_beyond_the_cell_eV": 0.33, "states": [{"charge": 0, "net_spin_μB": 0, "structure_in_HSE06": "One Al lies on a 4-fold site of Si, with 4 O at 1.70 to 1.78 Å. One Cu lies between the sites, with 4 O at 1.98 to 2.42 Å. Those two atoms are 2.68 Å apart.", "relaxation_energy_eV": {"HSE06": 2.95, "DD-r²SCAN": 3.18, "HISS": 3.19, "r²SCAN": 2.78}, "phonon_energy_meV": {"HSE06": 18, "DD-r²SCAN": 18, "HISS": 19, "r²SCAN": 20}, "Huang_Rhys_factor": {"HSE06": 150.0, "DD-r²SCAN": 160.0, "HISS": 160.0, "r²SCAN": 130.0}}, {"charge": -1, "net_spin_μB": 1, "structure_in_HSE06": "One Al lies on a 4-fold site of Si, with 4 O at 1.71 to 1.77 Å. One Cu lies between the sites, with 2 O at 1.95 to 2.31 Å and 1 Si at 2.34 Å. Those two atoms are 2.84 Å apart.", "relaxation_is_a_rough_one_from_an_extended_curve_in": "HSE06, DD-r²SCAN, HISS and r²SCAN", "relaxation_energy_eV": {"HSE06": 1.72, "DD-r²SCAN": 1.97, "HISS": 2.01, "r²SCAN": 2.41}, "phonon_energy_meV": {"HSE06": 19, "DD-r²SCAN": 19, "HISS": 20, "r²SCAN": 21}, "Huang_Rhys_factor": {"HSE06": 76.0, "DD-r²SCAN": 88.0, "HISS": 89.0, "r²SCAN": 100.0}}], "electron_capture": {"reaction": "Al_Si–Cu_i(0) + e⁻ → Al_Si–Cu_i(-1)", "centre": "neutral", "energy_released_eV": {"HSE06": 0.44, "DD-r²SCAN": 1.21, "HISS": 0.61, "r²SCAN": 0.28}, "barrier_rests_on_an_extended_curve_in": "HSE06, DD-r²SCAN, HISS and r²SCAN", "Marcus's_barrier_eV": {"HSE06": 0.39, "DD-r²SCAN": 0.18, "HISS": 0.38, "r²SCAN": 0.52}, "absorbed_light_that_frees_the_carrier_eV": {"HSE06": 3.39, "DD-r²SCAN": 4.39, "HISS": 3.81, "r²SCAN": 3.06}, "direct_multiphonon_cross_section_at_300_K_cm²": {"HSE06": 4e-19, "DD-r²SCAN": 1.2e-14, "HISS": 5.7e-19, "r²SCAN": 7.1e-22}, "its_range_among_the_hybrids_in_decades": 4.5, "in_HSE06": {"coupling_eV_per_u½Å": 0.078, "coupling_taken_at": "Al_Si–Cu_i(-1)", "Sommerfeld_factor_at_300_K": 1.0, "coefficient_at_300_K_cm³_per_s": 6.7e-12, "cross_section_cm²": {"150 K": 6.2e-24, "450 K": 2e-17}, "its_activation_energy_near_300_K_eV": 0.3}}, "hole_capture": {"reaction": "Al_Si–Cu_i(-1) + h⁺ → Al_Si–Cu_i(0)", "centre": "attractive", "energy_released_eV": {"HSE06": 7.38, "DD-r²SCAN": 9.37, "HISS": 8.36, "r²SCAN": 6.33}, "barrier_on_the_curves_eV": {"HSE06": "over 2.5", "DD-r²SCAN": "over 2.5", "HISS": "over 2.5", "r²SCAN": "not found, as too few points count"}, "Marcus's_barrier_eV": {"HSE06": "over 2.5", "DD-r²SCAN": "over 2.5", "HISS": "over 2.5", "r²SCAN": 1.34}, "emitted_light_eV": {"HSE06": 4.43, "DD-r²SCAN": 6.19, "HISS": 5.17, "r²SCAN": 3.54}, "its_width_at_0_K_eV": {"HSE06": 0.65, "DD-r²SCAN": 0.66, "HISS": 0.67, "r²SCAN": 0.65}, "doubts_on_the_cross_section": "The coupling along the line is very weak, as it is where symmetry forbids it, so other vibrations, or a band just past the edge, may carry the capture. An attractive centre often captures much faster through its hydrogen-like states.", "direct_multiphonon_cross_section_at_300_K_cm²": {"HSE06": "under 1e-24", "DD-r²SCAN": "under 1e-24", "HISS": "under 1e-24"}, "in_HSE06": {"coupling_eV_per_u½Å": 0.0024, "coupling_taken_at": "Al_Si–Cu_i(-1)", "Sommerfeld_factor_at_300_K": 63.0}}, "agreement_between_methods": {"the_level_lies": {"in the gap's upper half": "HSE06, DD-r²SCAN, HISS and r²SCAN"}, "the_lower_barrier_on_the_curves_is": {"the electron's": "HSE06, DD-r²SCAN and HISS"}, "the_electron's_capture_is": {"not inverted": "HSE06, DD-r²SCAN, HISS and r²SCAN"}, "the_hole's_capture_is": {"inverted": "HSE06, DD-r²SCAN, HISS and r²SCAN"}, "range_of_λ_among_the_hybrids_as_percent_of_its_mean": 11}, "atoms_in_HSE06": {"orbital_that_takes_the_carrier": "By Löwdin's projections at x = 0.5 and one k-point, which can make like atoms differ, it has 40% on Cu1 (mostly s), 15% on Si1 (mostly p), 9% on O5 (mostly p) and 5% on O7 (mostly p), and 5% on the half of the atoms that is furthest from the defect.", "bonds_and_near_distances_that_change_most_Å_from_0_to_-1": ["O3–Cu1 2.088 → 2.775", "Si1–Cu1 2.988 → 2.337", "O6–Cu1 2.419 → 2.999", "O5–Cu1 1.980 → 2.312", "Si1–O7 1.607 → 1.693", "O5–Si1 1.652 → 1.722"], "columns": "atom | place at x = 0, in Å from the defect's middle | move to x = 1, in Å | moments at x = 0 and 1, in μB | Bader charges likewise", "nearest_atoms": ["Al1 | 0.80 1.07 0.15 | -0.04 -0.10 0.05 | 0.00 0.01 | 2.59 2.59", "Cu1 | -0.80 -1.07 -0.15 | -0.22 0.19 -0.88 | 0.00 0.31 | 0.72 0.33", "O1 | 2.33 1.25 0.85 | -0.02 -0.02 0.00 | 0.00 0.00 | -1.68 -1.68", "O2 | 0.16 2.48 -0.56 | -0.07 -0.13 -0.02 | 0.00 0.00 | -1.68 -1.68", "O3 | -0.37 0.39 1.29 | 0.02 -0.05 0.09 | 0.00 0.01 | -1.64 -1.68", "O4 | 0.81 -0.26 -1.04 | 0.05 -0.08 0.04 | 0.00 0.02 | -1.63 -1.63", "O5 | -2.39 -2.18 -0.53 | -0.33 -0.06 0.28 | 0.00 0.14 | -1.64 -1.65", "O6 | -0.46 -3.28 0.77 | -0.01 0.08 0.01 | 0.00 0.00 | -1.67 -1.68", "Si1 | -3.34 -1.45 -1.67 | 0.12 0.09 0.03 | 0.00 0.22 | 3.35 2.99", "O7 | -2.36 -0.79 -2.76 | -0.41 0.10 -0.37 | 0.00 0.12 | -1.68 -1.67"]}, "curves_in_HSE06": {"columns": "x | Q in u½Å | the cell's energy in eV above its own minimum, of Al_Si–Cu_i(0) | of Al_Si–Cu_i(-1). Brackets mark a point that the curve leaves out, as one charge's electrons are changing their state there or before it, and a dash one that wasn't obtained.", "points": ["-0.83 | -7.29 | 2.599 | (3.422)", "-0.63 | -5.48 | 1.412 | (2.250)", "-0.43 | -3.76 | 0.629 | (1.473)", "-0.22 | -1.97 | 0.159 | (0.999)", "0.00 | 0.00 | 0.000 | (0.800)", "0.12 | 1.09 | 0.044 | (0.780)", "0.25 | 2.19 | 0.171 | (0.769)", "0.38 | 3.28 | 0.381 | 0.707", "0.50 | 4.38 | 0.674 | 0.563", "0.62 | 5.47 | 1.051 | 0.371", "0.75 | 6.57 | 1.507 | 0.185", "0.88 | 7.66 | 2.033 | 0.050", "1.00 | 8.75 | 2.618 | 0.000", "1.21 | 10.61 | 3.730 | 0.163", "1.40 | 12.30 | 4.875 | 0.608", "1.61 | 14.10 | 6.266 | 1.393", "1.83 | 16.06 | 7.969 | 2.575"]}, "host_crystal": {"primitive_cell_Å": ["4.9192 0.0000 0.0000", "-2.4596 4.2602 0.0000", "0.0000 0.0000 5.4160"], "supercell_matrix": [[-2, 1, 0], [-2, -3, 0], [2, 1, 2]], "nearest_image_Å": 13, "means_over_directions_in_r²SCAN": {"optical_permittivity": 2.4, "static_permittivity": 4.5, "mean_longitudinal_optical_phonon_meV": 124}, "masses_of_one_band_and_valley_in_HSE06": {"electron": {"density_of_states": 0.49, "harmonic_mean": 0.49}, "hole": {"density_of_states": 4.2, "harmonic_mean": 3.0}}}, "notes_on_the_results": {"notes_with_values_in_HSE06_unless_they_name_another_method": ["This Al_Si–Cu_i(-1) lies 0.06 eV above the lowest that was found at that charge, and so is metastable. The level between the two charges' lowest states is at 7.32 eV from the valence band's edge.", "Al_Si–Cu_i(-1) is never the lowest charge (a negative U), by at least 0.53 eV: 0 and -2 are equal at 6.79 eV from the valence band's edge.", "In HSE06, DD-r²SCAN, HISS and r²SCAN an atom moves by over 0.6 Å, so one straight vibration describes the change only roughly.", "A level that involves a strongly relaxed state can depend on the cell. "]}, "run_times": ["HSE06 relaxation and search for lower electronic states in our DFT code, 4 runs (145 atoms): 17 to 37 s each on one H100.", "HSE06 in our DFT code: both charges' relaxations, the points of both curves, and the searches for lower electronic states (145 atoms): 197 s on one H100.", "HSE06 relaxation of the perfect supercell, and band edges in the primitive cell, in our DFT code (144 atoms): 15 s on one H200.", "HSE06 electron–phonon couplings with the band edges in our DFT code (145 atoms): 78 s on one H100.", "DD-r²SCAN in our DFT code: both charges' relaxations, the points of both curves, and the searches for lower electronic states (145 atoms): 247 s on one H100.", "DD-r²SCAN relaxation of the perfect supercell, and band edges in the primitive cell, in our DFT code (144 atoms): 14 s on one H200.", "HISS in our DFT code: both charges' relaxations, the points of both curves, and the searches for lower electronic states (145 atoms): 234 s on one H100.", "HISS relaxation of the perfect supercell, and band edges in the primitive cell, in our DFT code (144 atoms): 24 s on one H200.", "r²SCAN in our DFT code: both charges' relaxations, the points of both curves, and the searches for lower electronic states (145 atoms): 693 s on 32 vCPUs (AMD EPYC 9755).", "r²SCAN relaxation of the perfect supercell, and band edges in the primitive cell, in our DFT code (144 atoms): 10 s on 32 vCPUs (AMD EPYC)."]}